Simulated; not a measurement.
{"material": "amorphous Hf₄₇Zr₃₀Al₂₃ oxynitride with 31% N", "family": "amorphous high-κ oxides", "design": {"base": "Hf", "second": "Al", "second_percent": 23, "third": "Zr", "third_percent": 30, "fourth": null, "fourth_percent": 0, "nitrogen": 31}, "nominal_atomic_percent": {"Al": 8.74, "Hf": 17.86, "N": 19.22, "O": 42.78, "Zr": 11.4}, "method": "The learned potential PET-MAD-S 1.6 cooled 6 melts of about 100 atoms (starting temperature 4400 to 4500 K) at 97 to 290 K/ps, with its pressure corrected to DFT's, to 45% of their starting temperature, and then to 300 K in a few ps. r²SCAN+rVV10 then relaxed each glass's atoms and volume at 0 K. Springs kept the hot anions from pairing. So fast a quench leaves more disorder than a real glass has, and the composition may really crystallise or unmix. VASP then calculated the cells in r²SCAN+rVV10 at one k-point, without spin. A cell counts as relaxed if no force is over 0.15 eV/Å. A learned potential proposes how the ions follow a strain or a field, and directions in which it slides are pinned. That can leave one cell's modulus a fifth too high. The moduli are Voigt's averages, an upper bound. Neighbours are counted within 1.32 times the cation's usual distance to its three nearest anions, and their means are over the cations. The mean bond length averages each kind of bond's median. The formation energy is from the elements' crystals and molecules, whose runs had their own cutoff and k-meshes, with no correction. The electrons' responses are plain r²SCAN's. The spectrum is of independent electrons on a finer mesh, with the empty bands raised by HSE06's shift. Tauc's line is fitted where α is 30,000 to 200,000 per cm, and no gap is given where it ends well below the cells' lowest transitions. The index is at 633 nm, from ε∞ in a finite field, with that spectrum's dispersion.", "check_against_measurements": {"summary": "Against measurements on dense films and bulk glasses of oxides and oxynitrides, this method's mean error, and its root-mean-square error in a change, were: density 1% low and 5% (45 cases); Young's modulus 18% low and 21% (29 cases); index 1% high and 3% (34 cases); dielectric constant κ 3% low and 37% (76 cases); Tauc gap 13% low and 23% (31 cases, and 1 with no value). Over amorphous materials of all sorts, they were 1% high and 2% for 50 bond lengths, and 1% high and 13% for 53 coordination numbers. No formation energy or thermal conductivity was compared.", "properties": {"density": {"bar": "met", "least_change_taken_as_resolved": "12%"}, "Young's modulus": {"bar": "missed, with an error in a change of 21% (23% among films), against a bar of 11% and 64% for predicting no change", "least_change_taken_as_resolved": "26%"}, "refractive index": {"bar": "missed, with an error in a change of 4.1% among films, against a bar of 3.5% and 19% for predicting no change", "least_change_taken_as_resolved": "7%"}, "dielectric constant κ": {"bar": "missed, with an error in a change of 37% (45% among films), against a bar of 15% and 90% for predicting no change", "least_change_taken_as_resolved": "57%"}, "Tauc gap": {"bar": "missed, with an error in a change of 23%, against a bar of 9% and 39% for predicting no change", "least_change_taken_as_resolved": "26%"}, "mean bond length": {"bar": "missed, with an error in a change of 2.7% among films, against a bar of 2% and 22% for predicting no change", "least_change_taken_as_resolved": "4%"}, "mean coordination number": {"bar": "missed, with an error in a change of 13% (15% among films), against a bar of 10% and 69% for predicting no change", "least_change_taken_as_resolved": "17%"}}}, "known_limit": "In the comparison with measurements, five of nine films with much La or Zr had a calculated κ of 1.6 to 1.8 times the measured one, though two of LaLuO₃ had a third too little. So a rise in κ that comes from adding either may not be real.", "density_g_per_cm3": {"mean": 7.294, "standard_error": 0.072, "cells": 6}, "youngs_modulus_gpa": {"mean": 164.171, "standard_error": 3.396, "cells": 6}, "refractive_index": {"mean": 2.274, "standard_error": 0.014, "cells": 4}, "static_dielectric_constant": {"mean": 21.49, "standard_error": 1.057, "cells": 4}, "tauc_gap_ev": {"mean": 3.701, "standard_error": 0.051, "cells": 4}, "mean_coordination": {"mean": 5.741, "standard_error": 0.05, "cells": 6}, "mean_bond_length_angstrom": {"mean": 2.091, "standard_error": 0.006, "cells": 6}, "formation_energy_ev_per_atom": {"mean": -2.933, "standard_error": 0.005, "cells": 6}, "reuss_lower_bound_on_youngs_modulus_gpa": 154.922, "neighbours": {"Al": {"N": {"number": 1.302, "median_distance_angstrom": 1.875}, "O": {"number": 3.208, "median_distance_angstrom": 1.831}}, "Hf": {"N": {"number": 2.14, "median_distance_angstrom": 2.133}, "O": {"number": 3.897, "median_distance_angstrom": 2.129}}, "N": {"Al": {"number": 0.6, "median_distance_angstrom": 1.875}, "Hf": {"number": 1.991, "median_distance_angstrom": 2.133}, "Zr": {"number": 1.27, "median_distance_angstrom": 2.151}}, "O": {"Al": {"number": 0.661, "median_distance_angstrom": 1.831}, "Hf": {"number": 1.623, "median_distance_angstrom": 2.129}, "Zr": {"number": 1.082, "median_distance_angstrom": 2.18}}, "Zr": {"N": {"number": 2.147, "median_distance_angstrom": 2.151}, "O": {"number": 4.088, "median_distance_angstrom": 2.18}}}, "spectrum": {"note": "Near and below the gap it includes the defect states that so fast a quench leaves.", "photon_energy_ev": [2.7, 3.2, 3.7, 4.2, 4.7, 5.2, 5.7, 6.2, 6.7], "epsilon_2": [0.0, 0.0, 0.018, 0.388, 1.339, 2.628, 3.753, 4.514, 5.036]}, "notes_on_the_results": {"remarks": ["1 of the 6 melts showed Bragg peaks at first, and ended amorphous only when cooled again, faster.", "HSE06's highest filled and lowest empty levels at Γ, which may be a defect's, lie 3.89, 3.83, 3.78, 3.71 eV apart in the cells. It puts the six levels on each side of the gap 0.88 eV further apart, on average, than r²SCAN does.", "Tauc's line is fitted to the cells' mean r²SCAN spectrum of independent electrons, raised by that much, where α is 30,000 to 200,000 cm⁻¹. α first reaches 10,000 cm⁻¹ at 4.00 eV and 100,000 cm⁻¹ at 4.60 eV.", "The cells' own indices are 2.250, 2.315, 2.268, 2.262, and those cells' mean density is 7.262 g/cm³."]}, "run_times": ["melt and quench on the learned potential PET-MAD-S 1.6 (with VASP's single points, to correct its pressure), 6 runs (100 atoms): 4,649 to 12,158 s each on 4 vCPUs (AMD EPYC, Intel Xeon).", "r²SCAN+rVV10 relaxation in VASP, 6 runs (100 atoms): 342 to 901 s each on 16 vCPUs (AMD EPYC).", "r²SCAN response to a field in VASP, 4 runs (100 atoms): 1,955 to 2,438 s each on 16 vCPUs (AMD EPYC).", "r²SCAN+rVV10 force constants in VASP, 4 runs (100 atoms): 433 to 1,125 s each on 16 vCPUs (AMD EPYC, Intel Xeon).", "r²SCAN+rVV10 elastic constants in VASP, 6 runs (100 atoms): 772 to 4,415 s each on 16 vCPUs (AMD EPYC).", "HSE06 levels in VASP, 4 runs (100 atoms): 177 to 411 s each on 16 vCPUs (AMD EPYC, Intel Xeon).", "r²SCAN optical spectrum in VASP, 4 runs (100 atoms): 512 to 1,227 s each on 16 vCPUs (AMD EPYC, Intel Xeon)."]}